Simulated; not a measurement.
{"formula": "CoPS", "space_group": "Pca2_1", "property": "piezoelectric response", "method": {"name": "r²SCAN, from the Berry phases and stresses of strained cells, the Born charges and the vibrations at Γ, at 0 K", "program": "dft", "known_error": "In our tests of r²SCAN on three crystals like wurtzite, d₃₃ was 2 to 20% from the measured one, and a soft crystal's coefficients, or those whose electrons' and atoms' parts largely cancel, can be much further off."}, "notes": ["The coefficients are the independent ones of one domain, in Voigt's notation, with x along a and y in the plane of a and b. e is for a held strain, and d for a free crystal. Both change sign in the inverted crystal.", "The remaining notes are on the crystal's structure and ground state.", "The gap in r²SCAN is typically 20 to 30% too narrow, by our tests."], "values": {"largest_longitudinal_e_C_per_m2": 0.13, "largest_longitudinal_d_pC_per_N": 0.4, "largest_shear_d_pC_per_N": 0.8, "size_of_hydrostatic_d_pC_per_N": 0.1, "largest_longitudinal_g_mV_m_per_N": 2.4, "largest_thickness_coupling_k2_percent": 0.0, "largest_shear_thickness_coupling_k2_percent": 0.0, "largest_clamped_film_e31f_C_per_m2": 0.19, "largest_harvesting_figure_GPa": 0.19, "e_C_per_m2": {"e15": 0.08, "e24": 0.04, "e31": 0.18, "e32": -0.09, "e33": -0.03}, "d_pC_per_N": {"d15": 0.7, "d24": 0.3, "d31": 0.5, "d32": -0.3, "d33": -0.1}, "elastic_constants_GPa": {"C11": 394, "C12": 40.8, "C13": 43.3, "C22": 390, "C23": 39.3, "C33": 399, "C44": 117, "C55": 116, "C66": 118}}, "structure": {"cell": {"a": 5.401, "b": 5.422, "c": 5.39}, "sites": [["Co", "4a", 0.0044, 0.2464, 0], ["P", "4a", 0.1152, 0.1307, 0.3835], ["S", "4a", 0.1143, 0.6373, 0.1119]], "relaxed_in": "r²SCAN", "starting_structure": "a calculated one from the Open Quantum Materials Database"}, "ground_state": {"method": "r²SCAN", "program": "dft", "energy_above_hull_meV_per_atom": 0, "magnetic_order": "none"}, "notes_on_the_results": {"notes": ["The longitudinal e is largest in size along (x, y, z) = (0.83, 0.00, 0.56), at +0.13 C/m². Of that, −0.08 comes from the electrons with the atoms held, and +0.21 from the atoms' shifts.", "A plate's most nearly longitudinal thickness vibration has a coupling k² of under 0.1%, however the plate is cut. A shear thickness vibration's k² is under 0.1% in any cut.", "In a film that its substrate holds in the plane, the transverse coefficient e₃₁,f, which is the charge on its faces for a stretch in the plane, is up to 0.19 C/m² in size, with the film's normal along c. With that normal, e₃₁,f is +0.19 C/m² for a stretch along (x, y, z) = (1.00, 0.00, 0.00), against −0.09 for one across that. Of the +0.19, −0.05 comes from the electrons with the atoms held, and +0.24 from the atoms' shifts. The harvesting figure e₃₁,f²/ε is up to 0.19 GPa, with the normal along c, where the film's relative permittivity is 20.8.", "In size, the largest longitudinal d is 0.4 pC/N, along (x, y, z) = (0.83, 0.00, 0.56). The largest voltage coefficient g of a plate with electrodes on its faces, which is d over the free crystal's permittivity, both along its normal, is 2.4 mV m/N, along (x, y, z) = (0.83, 0.00, 0.56). The largest shear coefficient of any cut is 0.8 pC/N in size, with the field along c, and the shear in the plane normal to the field. The hydrostatic coefficient, which is the polarisation that an equal pressure on all sides gives, is 0.1 pC/N in size. For a field along the polar axis, in whichever sense gives the larger result, the least of the three principal strain coefficients is −0.3 pC/N. That is no further from zero than its error of 0.8 pC/N, so its sign isn't settled."]}, "run_times": {"this_property": ["r²SCAN DFPT Γ-point phonons, permittivity and Born charges with their ground state (12 atoms, 96 k-points, further k-points of its own for the field's response): 28 s on 16 vCPUs (AMD EPYC).", "r²SCAN single point with Berry-phase polarisation, 7 runs (12 atoms, 6×6×6 k-mesh): 36 to 43 s each on 4 vCPUs (Intel Xeon), summing to 4.7 min.", "Together these used 26 vCPU-minutes."]}}